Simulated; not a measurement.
{"formula": "La4Ni2Au", "space_group": "Cc", "property": "relaxed structure and formation energy", "method": {"name": "r²SCAN", "program": "dft", "known_error": "On alloys and other crystals with few anions or none in our tests, it missed measured formation enthalpies by 0.05 eV per atom and volumes by 1.5% on average. Its competing phases and elements may have used any of our builds. Put on one zero, their energies agreed within 0.13 meV per atom in nine of ten, but about one magnetic run in fifty ended in another state."}, "notes": ["A learned potential took the relaxation's first steps, and DFT finished it. No distortion of lower symmetry was looked for, except any that an order of spins or orbitals brings, so the crystal may be unstable against one.", "The values with spin–orbit coupling rest on a further run, with no atom moved. All the others leave it out.", "The hull is built from a list of measured and predicted phases of these elements, in the same method. Most of those were relaxed by a learned potential and then loosely by DFT, which in a few left the potential's cell as it was.", "In our tests the cohesive energies of 22 transition metals missed by 0.4 eV per atom on average, and a compound carries its elements' errors in proportion.", "The states at the Fermi level are averaged over about 0.1 eV.", "A label such as La1 counts that element's sites, in the structure's order.", "The formation energy is relative to double hcp La, ferromagnetic fcc Ni and fcc Au.", "Our list of phases has no other structure of this formula, so none was compared."], "structure": {"cell": {"a": 8.672, "b": 14.734, "c": 7.208, "beta": 127.05}, "sites": [["La", "4a", 0, 0.0295, 0], ["La", "4a", 0.0209, 0.4641, 0.8259], ["La", "4a", 0.0651, 0.2745, 0.1676], ["La", "4a", 0.2062, 0.1836, 0.7869], ["Ni", "4a", 0.2653, 0.0895, 0.4403], ["Ni", "4a", 0.3424, 0.3485, 0.1089], ["Au", "4a", 0.2693, 0.3694, 0.6752]], "relaxed_in": "r²SCAN", "before_relaxation": {"source": "a calculated one from the Alexandria database", "space_group": "Cc", "cell": {"a": 8.709, "b": 14.757, "c": 7.204, "beta": 126.76}, "sites": [["La", "4a", 0, 0.0292, 0], ["La", "4a", 0.0237, 0.464, 0.8401], ["La", "4a", 0.0786, 0.2709, 0.1842], ["La", "4a", 0.2316, 0.1821, 0.8137], ["Ni", "4a", 0.2709, 0.0894, 0.4558], ["Ni", "4a", 0.3548, 0.3447, 0.1268], ["Au", "4a", 0.2639, 0.3696, 0.6756]]}}, "values": {"formation_energy_eV_per_atom": -0.387, "energy_above_hull_meV_per_atom": 37, "cohesive_energy_eV_per_atom": 4.45, "band_gap_eV": 0.0, "states_at_fermi_level_per_eV_per_atom": 0.86, "unenhanced_sommerfeld_coefficient_mJ_per_K2_per_mol_of_atoms": 2.02, "density_g_per_cm3": 7.86, "volume_Å3_per_atom": 26.25, "magnetic_order": "none", "formation_energy_with_spin_orbit_eV_per_atom": -0.397, "band_gap_with_spin_orbit_eV": 0.0, "states_at_fermi_level_with_spin_orbit_per_eV_per_atom": 0.86, "dimensions_of_bonding": 3, "is_polar": true, "nearest_neighbours_Å": {"La–Ni": 2.64, "Ni–Au": 2.81}, "neighbours": {"La1": "4 Ni at 2.71 to 3.30 Å, 2 Au at 3.07 and 3.30 Å and 7 La at 3.59 to 3.74 Å", "La2": "3 Ni (1 at 2.82, 1 at 2.90 and 1 at 2.94 Å), 2 Au at 3.24 and 3.25 Å and 6 La at 3.59 to 3.81 Å", "La3": "4 Ni (2 at 2.89, 1 at 3.19 and 1 at 3.72 Å), 2 Au at 3.27 and 3.35 Å and 6 La at 3.59 to 3.86 Å", "La4": "3 Ni (1 at 2.64, 1 at 3.06 and 1 at 3.16 Å), 1 Au at 3.00 Å and 5 La at 3.59 to 3.86 Å [1 more Au at 3.78 Å]", "Ni1": "7 La at 2.71 to 3.19 Å", "Ni2": "7 La (6 at 2.64 to 3.30 and 1 at 3.72 Å) and 1 Au at 2.81 Å", "Au": "1 Ni at 2.81 Å and 7 La at 3.00 to 3.35 Å"}, "lowest_mixture_of_other_formulas": [{"formula": "La2NiAu", "space_group": "Pnma", "share_of_atoms": 0.571, "formation_energy_eV_per_atom": -0.585, "structure_is_by_analogy": true}, {"formula": "La7Ni3", "space_group": "P6_3mc", "share_of_atoms": 0.357, "formation_energy_eV_per_atom": -0.2, "structure_is_from": "the Materials Project"}, {"formula": "LaNi", "space_group": "Cmcm", "share_of_atoms": 0.071, "formation_energy_eV_per_atom": -0.264, "structure_is_from": "the Materials Project"}], "energy_above_that_mixture_meV_per_atom": 37}, "notes_on_the_results": {"notes": ["No lower state came from starting with parallel or opposed spins."]}, "run_times": {"relaxation_and_ground_state": ["The learned potential PET-OMat, first guess at the structure, which DFT may not use (14 atoms): 13 s on 4 vCPUs (AMD EPYC).", "r²SCAN single point, 2 runs (14 atoms): 54 s (90 k-points, light settings) and 1.7 min (36 k-points, spin-polarised) on 4 vCPUs (Intel Xeon).", "r²SCAN single point, 22 runs (14 atoms): from 16 s to 2.2 min (both of those: 90 k-points, spin-polarised, light settings) on 16 vCPUs, summing to 14 min.", "r²SCAN relaxation (14 atoms, 120 k-points, 8 steps): 85 s on 16 vCPUs (Intel Xeon).", "r²SCAN single point with band energies (14 atoms, 150 k-points, bands at 173 k-points): 50 s on 16 vCPUs (AMD EPYC).", "r²SCAN single point with density of states (14 atoms, 48 k-points, 384-point k-mesh for the density of states): 24 s on 16 vCPUs (AMD EPYC).", "r²SCAN+SOC single point with density of states (14 atoms, 48 k-points, 384-point k-mesh for the density of states): 7.3 min on 16 vCPUs (Intel Xeon).", "Together these used 6.7 vCPU-hours."]}}